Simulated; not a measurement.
{"formula": "Cs2NaFeCl6", "space_group": "Fm-3m", "property": "relaxed structure and ground state", "method": {"name": "PBEsol", "program": "VASP 6.6.1", "in_general": "The crystal is relaxed with density functional theory in VASP, a plane-wave PAW code, using PBEsol, a GGA functional, with spin. DFT starts from a learned potential's guess (PET-MAD or PET-OMat) where that lies near the starting structure, and from the starting structure too where the guess goes far. A few collinear magnetic orders are tried wherever a moment survives, and the relaxation keeps the starting symmetry unless such an order lowers it. All this is at 0 K, for perfectly ordered crystals, without zero-point energy, spin–orbit coupling, a Hubbard U or long-range dispersion forces. VASP gives the energies, forces and stresses, and our own optimiser moves the atoms and the cell, with the stress corrected for the finite cutoff."}, "values": {"volume_Å3_per_atom": 27.02, "density_g_per_cm3": 3.42, "formation_energy_eV_per_atom": -1.545, "band_gap_eV": 0.7, "least_direct_gap_eV": 0.7, "magnetic_order": "antiferromagnetic", "net_spin_moment_μB_per_formula_unit": 0.0, "largest_atomic_spin_moment_μB": 3.82}, "structure": {"cell": {"a": 10.263}, "sites": [["Cs", "8c", 0.25, 0.25, 0.25], ["Na", "4a", 0, 0, 0], ["Fe", "4b", 0.5, 0.5, 0.5], ["Cl", "24e", 0.2682, 0, 0]], "relaxed_in": "PBEsol", "starting_structure": "a measured one from the Crystallography Open Database", "before_relaxation": {"space_group": "Fm-3m", "cell": {"a": 10.34}, "sites": [["Cs", "8c", 0.25, 0.25, 0.25], ["Na", "4a", 0, 0, 0], ["Fe", "4b", 0.5, 0.5, 0.5], ["Cl", "24e", 0.2696, 0, 0]]}}, "measured": ["Measured at 300 K: a = 10.340 Å (Wei et al., Journal of Materials Chemistry C, 2017; COD 7236989). The relaxed volume is 2.2% smaller. In the measured cell, the relaxed fractional coordinates put every atom within 0.02 Å of its measured place."], "notes_on_the_results": {"notes": ["Relaxed Cs₂NaFeCl₆: space group Fm-3m, 10 atoms in the primitive cell, 27.02 Å³ per atom, 3.42 g/cm³", "Neighbours: Cs has 12 Cl at 3.63 Å [CsCl₁₂ cuboctahedron]. Na has 6 Cl at 2.75 Å [NaCl₆ octahedron]. Fe has 6 Cl at 2.38 Å [FeCl₆ octahedron]. Cl has 1 Fe at 2.38 Å, 1 Na at 2.75 Å and 4 Cs at 3.63 Å.", "Formation energy: −1.545 eV per atom, from bcc Cs (space group Im-3m), bcc Na (space group Im-3m), hcp Fe (space group P6_3/mmc, antiferromagnetic in PBEsol, unlike the real metal; PBEsol puts this form 36 meV per atom lower than bcc Fe) and Cl₂ molecules.", "Magnetism: antiferromagnetic, with no net moment. Spins are opposed in 2/3 of the Fe–Fe pairs at 7.26 Å and in none at 10.26 Å. The spins form alternating (100) layers, 5.1 Å apart. The moments within atomic spheres, whose radii are about 0.4 of each atom's shortest bond and so grow with it, are Fe ±3.82, Cl ±0.11 μB.", "This is the lowest state found from four collinear starts. On the structure relaxed from parallel spins, rougher runs with fewer k-points give the states these energies in meV per Fe, by the share of Fe–Fe pairs that are opposed: this order (2/3 at 7.26 Å), −12.1; half at 7.26 Å, −9.1; parallel, 0; no moments, +1209. With the full k-points, and relaxed only where that promised a gain, this state lies 12.0 meV per Fe below parallel spins. This order promised next to none, so its structure is the one to which the parallel start relaxed. In the list, the state at +1209 is a metal.", "Band gap (PBEsol): 0.70 eV, direct. That is in the zone of the magnetic cell, which is twice as large as the crystal's primitive cell and folds its bands."]}, "run_times": {"this_calculation": ["VASP, PBEsol single point, 5 runs (10 atoms): from 10 s (3×3×3 k-mesh, light settings) to 51 s (4×4×4 k-mesh, spin-polarised) on 16 vCPUs, summing to 3.2 min.", "VASP, PBEsol single point, 3 runs (20 atoms, 32 k-points, spin-polarised): from 77 s (light settings) to 2.4 min on 32 vCPUs, summing to 5.3 min.", "The learned potential PET-OMat, finite-difference Hessian to precondition DFT's relaxation (10 atoms): 13 s on 4 vCPUs (AMD EPYC).", "VASP, PBEsol relaxation (10 atoms, 4×4×4 k-mesh, spin-polarised, 4 steps): 2.8 min on 16 vCPUs (AMD EPYC).", "VASP, PBEsol single point with band energies (20 atoms, 32 k-points, bands at 61 k-points, spin-polarised): 7.1 min on 32 vCPUs (AMD EPYC).", "Together these used 8.2 vCPU-hours."]}}